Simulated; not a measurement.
{"material": "amorphous SiO₂/largely crystalline HfO₂ with an oxide layer of 75% Lu and 25% Ga", "family": "dipole layers between amorphous silica and largely crystalline hafnia", "design": {"dopant": "Ga", "codopant": "Lu", "share": 75}, "added_cations_1e14_per_cm2": {"Ga": 1.81, "Lu": 5.44}, "method": "Learned potentials made this structure. NEP89 quenched the two films, and PET-MAD relaxed them, and then, with every mass set to 25 u, melted the middle of the stack at 5000 K, held it at 3200 K for 4.5 ps, cooled it to 1400 K in 9 ps and then to 100 K, and relaxed it. r²SCAN at 500 eV (PAW, Γ point, dipole correction) then relaxed it for up to 12 steps, towards 0.12 eV/Å. Atoms tagged 0 stayed where the potentials put them, and those tagged 2 moved as one body. The undoped stacks' and crystalline oxides' values were calculated beforehand in the DFT code, with the same PAW files. A threshold shift is the vacuum step of a blank, which is the same stack with a layer of HfO₂, less this stack's.", "check_against_measurements": "This method missed its check: for six elements, differences between mean shifts were 0.32 V off, where 0.25 was allowed and predicting no change gives 0.44. That supports a large change's direction, and not its size. The other quantities are unchecked. No measured shift was compared for Ga. No measured shift was compared for Lu.", "limits": "There is no silicon channel, gate metal or fixed charge, and the layer was put at the interface by hand. The potentials have no explicit long-range electrostatics. PET-MAD's energies favour large dipoles more than r²SCAN's do, so it probably exaggerates differences between layers. The slab's free faces can set its gap. The melt's height is fixed by an assumed volume for each oxide, which the added thickness mostly repeats.", "note": "This is one small glass. Its step scatters from glass to glass by 0.6 to 1.2 V, depending on the layer, so only the mean of many is a prediction. A state's shares are as the DFT code divides it among the atoms, and another division would give other shares.", "zero_of_the_shifts": "The blank only adds HfO₂ to HfO₂, which should shift nothing, yet its vacuum step lies 0.26 ± 0.05 V from that of the stack with no layer, for an unknown cause. So the zero of these shifts is unsure by about that much, and those from the blank were mostly more negative than the measured ones. This layer's mean shift is negative from the blank and positive from the stack with no layer, so the calculation doesn't show which way it moves a threshold.", "threshold_shift_of_all_cells_V": {"mean": -0.138, "standard_error": 0.07, "cells": 128, "mean_from_the_stack_with_no_layer": 0.127}, "r2SCAN": {"vacuum_step_hafnia_less_silica_eV": -3.17, "slab_gap_eV": 3.186, "highest_filled_state_shares": {"O": 0.93, "Si": 0.03, "Hf": 0.0, "Lu": 0.04, "Ga": 0.0}, "lowest_empty_state_shares": {"O": 0.41, "Si": 0.0, "Hf": 0.59, "Lu": 0.0, "Ga": 0.0}, "threshold_shift_V": 1.312, "largest_force_left_eV_per_angstrom": 0.088, "dopants": {"Ga": {"effective_coordination_number": 3.83, "oxygen_bond_angstrom": 1.835, "share_of_its_oxygens_on_Si": 0.25, "share_of_its_oxygens_on_Hf": 0.75}, "Lu": {"effective_coordination_number": 5.0, "oxygen_bond_angstrom": 2.177, "share_of_its_oxygens_on_Si": 0.62, "share_of_its_oxygens_on_Hf": 0.42}}, "Si_O_Si_bridges": 39, "oxygens_on_one_Si": 18, "O_O_bonds": 0}, "structure_from_the_learned_potentials": {"cell_angstrom": [10.5, 10.5, 29.0], "elements": "O O Si O Si O O O O O Si Si O O O O O O O Si O O Si O O O O O Si O O O O Si O Si O Si O O Si O O O Si O O O Si O Si Si Si Si Si O O O O O O O O O Si Si Si Si O Si O Si Hf O O O Hf Hf O O O O O O Hf Hf O O O O O O O O O O O O O O O Hf Hf O O Hf Hf O O Hf Hf O O O Hf O O Hf Hf Hf O Hf O O O O O Hf O O Hf Hf O Hf O O O O Hf Hf O O Hf Hf O Lu Lu O O O O O Lu Ga O Ga O O Lu Lu O O O Lu", "tags": "00010011011110000011101100110101000001010110010010111111110011111000000011221221212122212111122122222211211112222122112211212112221121111212111211111111111111111111", "positions_angstrom": [[3.497, 2.172, 6.269], [4.709, 10.22, 8.596], [0.591, 2.062, 8.631], [7.438, 2.561, 9.293], [2.102, 1.363, 6.279], [1.678, 7.81, 5.171], [0.965, 2.05, 10.193], [3.377, 4.263, 12.513], [9.574, 1.588, 8.287], [8.695, 0.577, 10.544], [6.055, 3.403, 9.225], [6.628, 6.477, 16.814], [5.558, 3.703, 10.693], [1.025, 2.388, 5.614], [9.637, 4.157, 6.362], [4.038, 8.484, 5.823], [7.383, 0.137, 8.238], [5.687, 0.768, 6.429], [4.596, 8.611, 10.529], [3.28, 5.898, 12.338], [8.494, 6.802, 12.728], [10.448, 8.305, 8.904], [4.37, 10.196, 10.183], [8.559, 3.846, 13.737], [1.365, 6.654, 7.552], [8.922, 6.267, 7.982], [4.166, 6.695, 13.383], [2.262, 7.792, 9.828], [2.509, 8.99, 5.929], [8.925, 9.234, 12.425], [2.26, 10.498, 5.404], [2.767, 0.036, 10.382], [4.19, 7.248, 8.2], [8.236, 1.189, 9.106], [9.948, 6.637, 5.636], [6.011, 10.142, 7.57], [7.526, 5.428, 5.942], [3.825, 7.404, 9.802], [5.747, 3.474, 6.344], [4.304, 9.629, 14.711], [4.978, 2.168, 6.883], [9.987, 5.946, 10.404], [0.771, 3.605, 12.886], [4.911, 2.234, 8.526], [9.001, 5.64, 6.491], [6.466, 8.355, 12.384], [5.216, 6.1, 6.304], [1.629, 1.094, 7.827], [8.054, 2.306, 13.972], [0.963, 3.523, 7.991], [1.185, 6.435, 14.373], [9.413, 7.031, 9.365], [2.262, 3.188, 13.097], [1.735, 0.984, 11.15], [7.929, 8.03, 11.805], [3.805, 6.131, 10.813], [10.198, 5.749, 14.398], [6.512, 2.153, 13.612], [6.573, 4.87, 8.397], [2.074, 9.091, 7.482], [0.281, 3.032, 16.516], [5.226, 0.645, 11.117], [8.987, 1.279, 13.097], [2.681, 1.85, 12.197], [9.399, 0.228, 11.957], [6.244, 4.941, 6.79], [4.938, 7.596, 6.832], [1.471, 7.997, 8.477], [6.199, 8.6, 7.104], [1.042, 6.544, 5.953], [1.518, 5.007, 5.669], [0.704, 3.779, 6.388], [9.986, 6.428, 19.29], [8.11, 0.011, 20.215], [6.4, 6.528, 22.014], [9.9, 4.005, 21.824], [6.506, 1.098, 19.477], [8.15, 5.413, 22.306], [8.146, 9.292, 23.76], [8.792, 8.115, 19.509], [6.4, 4.004, 21.822], [7.81, 2.748, 19.747], [2.9, 6.527, 22.015], [10.34, 6.711, 17.389], [4.65, 5.414, 22.306], [1.148, 0.165, 22.292], [8.153, 6.853, 23.826], [9.561, 4.469, 18.536], [9.899, 1.284, 22.006], [0.67, 7.945, 14.858], [7.826, 5.837, 20.148], [5.329, 6.749, 15.863], [5.158, 2.671, 19.269], [4.647, 9.293, 23.764], [4.65, 6.852, 23.829], [0.996, 5.26, 20.221], [6.397, 9.256, 21.81], [4.648, 4.039, 23.775], [9.9, 6.53, 22.004], [4.648, 1.597, 23.82], [9.9, 9.259, 21.808], [6.401, 8.002, 23.396], [6.368, 4.228, 19.558], [8.528, 2.103, 15.565], [2.9, 9.254, 21.81], [5.342, 8.164, 14.049], [9.995, 2.998, 19.649], [1.658, 2.759, 19.525], [9.822, 1.304, 18.555], [1.149, 5.413, 22.305], [9.9, 8.001, 23.391], [1.15, 4.039, 23.777], [1.149, 1.596, 23.823], [6.574, 0.198, 17.754], [2.9, 8.002, 23.397], [2.899, 1.28, 22.004], [0.833, 7.993, 19.785], [6.82, 7.721, 20.014], [9.9, 2.746, 23.404], [6.399, 2.746, 23.402], [1.38, 0.782, 15.841], [2.986, 1.076, 19.424], [8.148, 4.039, 23.778], [7.961, 6.139, 15.957], [2.898, 4.003, 21.821], [4.728, 0.345, 20.237], [3.046, 9.725, 18.6], [4.648, 0.164, 22.29], [1.145, 6.852, 23.826], [6.399, 1.28, 22.008], [10.051, 9.747, 19.573], [2.21, 2.793, 16.375], [8.149, 1.597, 23.824], [2.913, 8.204, 19.809], [4.916, 7.909, 19.919], [2.882, 6.458, 18.837], [4.672, 5.128, 20.254], [1.148, 9.292, 23.762], [2.809, 4.553, 19.563], [8.149, 0.167, 22.291], [6.252, 5.238, 17.814], [6.858, 7.804, 17.813], [10.03, 0.905, 16.552], [2.899, 2.746, 23.4], [3.279, 1.49, 17.492], [3.48, 6.184, 16.773], [9.254, 4.343, 15.789], [8.174, 7.798, 10.212], [2.887, 2.838, 14.547], [2.587, 8.08, 16.662], [3.048, 4.195, 17.592], [1.251, 0.201, 20.244], [8.923, 7.738, 14.645], [0.778, 8.133, 16.791], [6.976, 8.579, 15.13], [7.294, 9.42, 16.721], [8.98, 9.721, 16.0], [2.113, 5.577, 15.338], [3.112, 10.1, 16.348], [9.819, 5.056, 12.312], [0.279, 9.651, 17.694], [0.531, 0.185, 11.877], [1.7, 6.321, 12.789], [5.053, 2.381, 12.177]]}, "structure_after_r2SCAN": {"cell_angstrom": [10.5, 10.5, 29.0], "elements": "O O Si O Si O O O O O Si Si O O O O O O O Si O O Si O O O O O Si O O O O Si O Si O Si O O Si O O O Si O O O Si O Si Si Si Si Si O O O O O O O O O Si Si Si Si O Si O Si Hf O O O Hf Hf O O O O O O Hf Hf O O O O O O O O O O O O O O O Hf Hf O O Hf Hf O O Hf Hf O O O Hf O O Hf Hf Hf O Hf O O O O O Hf O O Hf Hf O Hf O O O O Hf Hf O O Hf Hf O Lu Lu O O O O O Lu Ga O Ga O O Lu Lu O O O Lu", "tags": "00010011011110000011101100110101000001010110010010111111110011111000000011221221212122212111122122222211211112222122112211212112221121111212111211111111111111111111", "positions_angstrom": [[3.497, 2.172, 6.269], [4.709, 10.22, 8.596], [0.591, 2.062, 8.631], [7.46, 2.57, 9.292], [2.102, 1.363, 6.279], [1.678, 7.81, 5.171], [0.948, 2.064, 10.199], [3.49, 4.265, 12.298], [9.574, 1.588, 8.287], [8.704, 0.568, 10.54], [6.063, 3.396, 9.225], [7.109, 6.53, 16.589], [5.651, 3.673, 10.729], [1.025, 2.388, 5.614], [9.637, 4.157, 6.362], [4.038, 8.484, 5.823], [7.383, 0.137, 8.238], [5.687, 0.768, 6.429], [4.563, 8.661, 10.55], [3.565, 5.899, 12.229], [8.476, 6.734, 12.564], [10.448, 8.305, 8.904], [4.378, 10.235, 10.176], [8.688, 3.822, 13.624], [1.365, 6.654, 7.552], [8.922, 6.267, 7.982], [4.483, 6.555, 13.37], [2.273, 7.744, 9.824], [2.509, 8.99, 5.929], [9.052, 9.142, 12.304], [2.26, 10.498, 5.404], [2.774, 0.057, 10.317], [4.19, 7.248, 8.2], [8.236, 1.189, 9.106], [9.948, 6.637, 5.636], [6.011, 10.142, 7.57], [7.526, 5.428, 5.942], [3.856, 7.446, 9.777], [5.747, 3.474, 6.344], [4.599, 9.662, 14.42], [4.978, 2.168, 6.883], [10.065, 5.968, 10.326], [0.901, 3.675, 12.921], [4.911, 2.234, 8.526], [9.001, 5.64, 6.491], [6.55, 8.437, 12.174], [5.216, 6.1, 6.304], [1.629, 1.094, 7.827], [8.202, 2.292, 13.951], [0.963, 3.523, 7.991], [1.419, 6.46, 14.093], [9.445, 7.037, 9.305], [2.401, 3.24, 12.969], [1.76, 0.988, 11.108], [7.985, 7.989, 11.649], [4.064, 6.157, 10.722], [10.404, 5.851, 14.05], [6.643, 2.144, 13.687], [6.573, 4.87, 8.397], [2.074, 9.091, 7.482], [0.667, 3.089, 16.304], [5.245, 0.676, 11.108], [9.059, 1.192, 13.089], [2.705, 1.849, 12.138], [9.46, 0.185, 11.905], [6.244, 4.941, 6.79], [4.938, 7.596, 6.832], [1.471, 7.997, 8.477], [6.199, 8.6, 7.104], [1.042, 6.544, 5.953], [1.518, 5.007, 5.669], [0.704, 3.779, 6.388], [10.586, 6.507, 19.055], [8.756, 0.12, 19.95], [7.065, 6.619, 21.725], [10.565, 4.096, 21.535], [7.137, 1.18, 19.225], [8.814, 5.504, 22.017], [8.81, 9.383, 23.47], [9.383, 8.217, 19.255], [7.065, 4.095, 21.533], [8.439, 2.823, 19.489], [3.564, 6.618, 21.726], [10.825, 6.766, 17.159], [5.314, 5.505, 22.017], [1.813, 0.256, 22.002], [8.818, 6.944, 23.537], [10.19, 4.544, 18.351], [10.564, 1.376, 21.717], [0.962, 7.986, 14.572], [8.462, 5.908, 19.876], [5.765, 6.787, 15.71], [5.766, 2.746, 18.975], [5.312, 9.384, 23.474], [5.314, 6.943, 23.54], [1.691, 5.391, 19.943], [7.061, 9.347, 21.521], [5.312, 4.13, 23.486], [10.564, 6.622, 21.715], [5.312, 1.688, 23.531], [10.564, 9.35, 21.519], [7.065, 8.094, 23.107], [7.004, 4.28, 19.284], [8.841, 2.172, 15.491], [3.564, 9.345, 21.52], [5.629, 8.158, 13.89], [10.635, 3.047, 19.394], [2.293, 2.848, 19.253], [10.421, 1.358, 18.311], [1.813, 5.504, 22.016], [10.564, 8.092, 23.102], [1.815, 4.13, 23.488], [1.814, 1.688, 23.533], [7.156, 0.271, 17.53], [3.564, 8.093, 23.108], [3.563, 1.371, 21.715], [1.451, 8.078, 19.493], [7.423, 7.777, 19.732], [10.564, 2.838, 23.115], [7.064, 2.837, 23.113], [1.771, 0.898, 15.546], [3.625, 1.158, 19.112], [8.813, 4.13, 23.489], [8.412, 6.258, 15.687], [3.562, 4.094, 21.532], [5.361, 0.43, 19.958], [3.698, 9.786, 18.285], [5.312, 0.255, 22.001], [1.809, 6.943, 23.537], [7.064, 1.371, 21.719], [10.673, 9.828, 19.291], [2.601, 2.879, 16.146], [8.814, 1.688, 23.535], [3.533, 8.278, 19.499], [5.516, 8.002, 19.759], [3.566, 6.557, 18.487], [5.329, 5.223, 19.97], [1.812, 9.383, 23.473], [3.466, 4.666, 19.244], [8.814, 0.258, 22.002], [6.906, 5.237, 17.548], [7.36, 7.856, 17.582], [10.446, 0.981, 16.297], [3.564, 2.837, 23.111], [3.742, 1.571, 17.182], [3.816, 6.233, 16.343], [9.646, 4.408, 15.549], [8.177, 7.79, 10.072], [3.267, 2.918, 14.323], [2.956, 8.14, 16.32], [3.546, 4.285, 17.276], [1.906, 0.273, 19.951], [9.232, 7.846, 14.305], [1.143, 8.198, 16.448], [7.298, 8.683, 14.889], [7.753, 9.479, 16.456], [9.425, 9.77, 15.721], [2.246, 5.554, 15.117], [3.469, 10.172, 16.062], [9.818, 4.985, 12.135], [0.791, 9.73, 17.382], [0.586, 0.154, 11.844], [2.032, 6.434, 12.583], [5.131, 2.369, 12.243]]}, "run_times": ["melt and quench of 2 cells with the learned potential PET-MAD, 64 runs (164 atoms): 2,304 to 6,166 s each on 4 vCPUs (AMD EPYC, Intel Xeon).", "r²SCAN relaxation, 128 runs (164 atoms): 111 to 1,505 s each on 16 vCPUs (AMD EPYC, Intel Xeon).", "HSE06 single point, 4 runs (164 atoms): 470 to 1,416 s each on 16 vCPUs (AMD EPYC, Intel Xeon)."]}